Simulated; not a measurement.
{"property": "formation energy and charge levels of a defect in a 2D semiconductor or insulator", "host": "monolayer GeS (puckered)", "formula": "GeS", "defect": "an adatom of C", "symbol": "C_ad", "series": ["Adatoms on monolayer GeS, with what is put in changing", "Monolayers with C as an adatom, with the host changing"], "method": "Plane-wave PAW DFT in our DFT code, on a free-standing monolayer that repeats only in its plane, with no symmetry and no vibrations. r²SCAN+rVV10 made 106 rough relaxations in a cell of 48 sites at one k-point, from different sites, remade bonds, random moves and net spins, and from the lowest neutral shapes among 120 relaxations in a learned potential. The search had no starts from the learned potential PET-MAD. In 3,051 other cases its starts gave a neutral form over 0.1 eV (4% of a typical gap) below the other first starts' in 1.0%, and such a form of another defect in 2.4%. That test covered only neutral states. r²SCAN+rVV10 relaxed the lowest few at each charge in the main cell of 100 sites at Γ, and HSE06, which has no dispersion here, relaxed the lowest few of those, and each charge's shape at the next. r²SCAN+rVV10 also tried HSE06's lowest. rev-vdW-DF2 relaxed only r²SCAN+rVV10's lowest, or failing that HSE06's. Each of these three functionals has its own lattice, which is held. Forces were brought under 0.025 eV/Å. The charges from −2 to +2 were tried. The screened hybrid is a single point on HSE06's structure. It is r²SCAN with a share of exact exchange that follows the sheet's calculated screening, from 12% at short range to 100% at long range. Spin–orbit coupling is only in the values that name it, which are single points with any moment along the normal. Each listed charge's lowest state in the main cell was tested by our DFT code's search for lower electronic states. A charged cell is corrected to a lone defect by our own form of the dielectric-slab correction (after Komsa and others, Phys. Rev. X 4, 031044), with r²SCAN+rVV10's static polarisabilities and the far atoms' potentials.", "lab_check_and_known_error": "This kind missed its lab check for levels, sites and ionisation energies, and passed it for the type of doping. The levels were measured by tunnelling in Mo and W dichalcogenides on substrates, while these sheets are free, and are themselves uncertain by 0.1 to 0.35 eV. With spin–orbit shifts added, HSE06's one-electron levels missed 21 measured depths by 0.30 eV on average (14% of the gap, against a mark of 10%), mostly by being shallower, and ordered 87% of clearly different pairs rightly. Its charge transition levels missed 12 by 0.29 eV (15%), the screened hybrid's by 0.27 (14%), and both ordered only 55% rightly. HSE06 had the measured type of doping in 24 of 26 cases, and the site, shape or spin in 10 of 14, some of them measured on thicker crystals, and two hosts' ionisation energies missed by 3% on average. Before doubtful measurements were set aside those were 25 of 29, 10 of 15 and, for three hosts, 6%. No formation energy was checked against a measurement. In r²SCAN+rVV10, and mostly in Mo and W dichalcogenides, a cell about twice as large moved formation energies and levels by 0.02 eV on average (under 1% of the mean energy or gap), though a shallow carrier's can move by 0.2. In that functional VASP repeated 49 formation energies to 0.02 eV on average (0.7% of their mean size), and 99 levels to under 0.01 eV (0.3% of the gap). In 59 cases from across this kind, a search with three times the starts found an HSE06 state that was over 0.1 eV lower (4% of a typical gap) at 10 of 195 charges, by up to 0.85 eV, though at none in a Mo or W dichalcogenide.", "definitions": "A defect counts as named while its guests stay near their sites and no other atom leaves its own by most of a bond. Other defects of the same atoms, such as swaps, weren't searched in full. Charge transition levels are thermodynamic, between the lowest shapes and spins found at each charge, and include the weakly screened energy of charging a sheet in vacuum. Of the band gaps, only the screened hybrid's and G₀W₀'s have that energy too, so a level just beyond another method's edge (a negative depth) can be inside a free sheet's gap. The screened hybrid's depths can be a few tenths of an eV too large, as its gap is mostly wider than G₀W₀'s and lacks spin–orbit coupling. A substrate or a dielectric would narrow the gap, and make donors and acceptors shallower. A carrier spreads over the cell if its mean weight on the outer half of the atoms is over 60% of that on all. A charge that is only such a carrier isn't counted, and a method that doesn't hold a charge has no value for its levels. A defect that is positive at mid-gap acts as a donor, and one that is negative as an acceptor, while a neutral one may still be a deep trap. There two charges are given where a level lies within 0.1 eV, and a neutral defect's spread carrier counts as given up. The screening length is 2π times the in-plane polarisability. One-electron levels are Kohn–Sham eigenvalues above that method's valence band, aligned by the far atoms with no charge correction. They're among the ten bands on either side of the last filled one, less those that spread over the cell. Without spin or spin–orbit coupling each holds two electrons. HSE06's solid reservoirs have r²SCAN+rVV10's cells, which are scaled to its own minimum unless they hold layers, chains or molecules. In a limit that is rich in one of the host's elements, the monolayer sets the other's, and no further compound is considered. A method in which the monolayer is unstable against its elements has no such limits. Heights count from the bent sheet, and nearest atoms are in Å from the defect's middle, with z along the normal. Moments are Hirshfeld's. A small v is a vacancy.", "notes": ["In HSE06 and r²SCAN+rVV10 neutral C_ad is metastable, since the same atoms are lower as another defect, which is described at the end. No barrier between them was calculated, and no other neutral value is of that form.", "C_ad(+2) bends or strains the whole cell, so its energy depends on the cell's size.", "C_ad(+1) bends or strains the whole cell, so its energy depends on the cell's size.", "C_ad(-2) fits the model of its charge poorly, so its correction is less sure.", "In HSE06 the charge +2 is stable over less than 0.15 eV, which is within the method's error.", "In HSE06 the charge +1 is stable over less than 0.15 eV, which is within the method's error."], "host_values": {"lattice_constants_Å": {"HSE06": [3.543, 4.653], "r²SCAN+rVV10": [3.533, 4.606], "rev-vdW-DF2": [3.67, 4.376]}, "bonds_in_HSE06_Å": {"Ge–S": [2.4, 2.41]}, "band_gap_eV": {"HSE06": 2.46, "screened hybrid": 3.46, "r²SCAN+rVV10": 1.98, "rev-vdW-DF2": 1.65, "r²SCAN+rVV10 with spin–orbit coupling": 1.96, "G₀W₀ from r²SCAN, on HSE06's structure": 3.44}, "valence_band_from_the_vacuum_eV": {"HSE06": -5.59, "screened hybrid": -6.14, "r²SCAN+rVV10": -5.34, "rev-vdW-DF2": -5.16, "r²SCAN+rVV10 with spin–orbit coupling": -5.34}, "static_screening_length_in_r²SCAN+rVV10_Å": 34.8, "carriers_trapped_by_the_perfect_sheet": {"about": "In the same cells and methods, the sheet with no defect was searched for a pair of holes or of electrons that traps itself, from joined atoms and broken bonds, and in HSE06 for a single carrier, from a few distortions. A positive depth means that they are lower trapped than in the band, and a negative one that the state is metastable. No barrier to trapping was calculated, and none of this was checked against a measurement.", "states": [{"carriers": "an electron", "structure_in_HSE06": "No bond is made or broken. The sheet bends by 0.1 Å across the cell. The largest moment is 0.28 μB, on Ge.", "transition": "(0/-1)", "below_the_conduction_band_eV": {"HSE06": -0.33, "screened hybrid": 0.19}}, {"carriers": "two electrons", "structure_in_HSE06": "One S lies 0.87 Å outwards and 0.64 Å sideways from a site of S, with 2 Ge at 2.31 Å. From it, that site's other neighbours are 1 Ge at 3.06 Å. Of the host's atoms, these have drawn apart: Ge–S from 2.41 to 3.12 Å and Ge–S from 2.41 to 3.13 Å. The sheet bends by 0.4 Å across the cell.", "transition": "(0/-2)", "below_the_conduction_band_eV": {"HSE06": -0.29, "screened hybrid": 0.2, "r²SCAN+rVV10": -0.5}}, {"carriers": "a hole", "structure_in_HSE06": "No bond is made or broken. The sheet bends by 0.2 Å across the cell. The largest moment is 0.40 μB, on Ge.", "transition": "(+1/0)", "above_the_valence_band_eV": {"HSE06": -0.45, "screened hybrid": 0.01}}, {"carriers": "two holes", "structure_in_HSE06": "One S lies 0.40 Å outwards and 1.13 Å sideways from a site of S, with 3 Ge at 2.27, 2.50 and 2.58 Å. From it, that site's other neighbours are 1 Ge at 4.03 Å. The sheet bends by 0.5 Å across the cell.", "transition": "(+2/0)", "above_the_valence_band_eV": {"HSE06": -0.61, "screened hybrid": -0.24, "r²SCAN+rVV10": -0.97}}]}, "formation_energy_eV_per_formula_unit": {"HSE06": -0.44, "r²SCAN+rVV10": -0.32, "rev-vdW-DF2": -0.46}}, "formation_energy_when_neutral_eV": {"caution": "Some of these results are doubtful; see the notes after them.", "from graphite": {"HSE06": 3.72, "r²SCAN+rVV10": 3.66, "rev-vdW-DF2": 3.52}, "notes_on_the_results": {"caution": ["At the charge 0 the same atoms were 0.9 eV lower as another defect, in HSE06, which isn't counted."]}}, "energy_released_as_the_free_neutral_atom_joins_the_sheet_eV": {"HSE06": 3.97, "r²SCAN+rVV10": 4.05, "rev-vdW-DF2": 4.29}, "charge_with_the_Fermi_level_at_mid_gap": {"HSE06": "0", "screened hybrid": "0", "r²SCAN+rVV10": "0", "rev-vdW-DF2": "0"}, "charges_stable_within_the_gap": {"HSE06": [2, 1, 0, -1, -2], "screened hybrid": [2, 1, 0, -1, -2]}, "charge_transition_levels": [{"transition": "(+2/+1)", "caution": "Some of these results are doubtful; see the notes after them.", "from_the_vacuum_eV": {"HSE06": -5.52, "screened hybrid": -5.74, "r²SCAN+rVV10": -5.73, "rev-vdW-DF2": -5.63, "r²SCAN+rVV10 with spin–orbit coupling": -5.74}, "above_the_valence_band_eV": {"HSE06": 0.07, "screened hybrid": 0.4, "r²SCAN+rVV10": -0.4, "rev-vdW-DF2": -0.48, "r²SCAN+rVV10 with spin–orbit coupling": -0.4}, "below_the_conduction_band_eV": {"HSE06": 2.39, "screened hybrid": 3.06, "r²SCAN+rVV10": 2.38, "rev-vdW-DF2": 2.13, "r²SCAN+rVV10 with spin–orbit coupling": 2.36}, "notes_on_the_results": {"caution": ["At the charge +2 the same atoms were 0.3 eV lower as another defect, in r²SCAN+rVV10's rough search, which isn't counted. At the charge +1 the same atoms were 0.8 eV lower as another defect, in r²SCAN+rVV10's rough search, which isn't counted."]}}, {"transition": "(+1/0)", "caution": "Some of these results are doubtful; see the notes after them.", "from_the_vacuum_eV": {"HSE06": -5.43, "screened hybrid": -5.5, "r²SCAN+rVV10": -5.4, "rev-vdW-DF2": -5.35, "r²SCAN+rVV10 with spin–orbit coupling": -5.4}, "above_the_valence_band_eV": {"HSE06": 0.16, "screened hybrid": 0.64, "r²SCAN+rVV10": -0.06, "rev-vdW-DF2": -0.19, "r²SCAN+rVV10 with spin–orbit coupling": -0.07}, "below_the_conduction_band_eV": {"HSE06": 2.3, "screened hybrid": 2.82, "r²SCAN+rVV10": 2.04, "rev-vdW-DF2": 1.85, "r²SCAN+rVV10 with spin–orbit coupling": 2.02}, "notes_on_the_results": {"caution": ["At the charge +1 the same atoms were 0.8 eV lower as another defect, in r²SCAN+rVV10's rough search, which isn't counted. At the charge 0 the same atoms were 0.9 eV lower as another defect, in HSE06, which isn't counted."]}}, {"transition": "(0/-1)", "caution": "Some of these results are doubtful; see the notes after them.", "from_the_vacuum_eV": {"HSE06": -3.62, "screened hybrid": -3.77, "r²SCAN+rVV10": -3.77, "rev-vdW-DF2": -3.83, "r²SCAN+rVV10 with spin–orbit coupling": -3.78}, "above_the_valence_band_eV": {"HSE06": 1.97, "screened hybrid": 2.37, "r²SCAN+rVV10": 1.56, "rev-vdW-DF2": 1.32, "r²SCAN+rVV10 with spin–orbit coupling": 1.56}, "below_the_conduction_band_eV": {"HSE06": 0.49, "screened hybrid": 1.09, "r²SCAN+rVV10": 0.42, "rev-vdW-DF2": 0.33, "r²SCAN+rVV10 with spin–orbit coupling": 0.4}, "notes_on_the_results": {"caution": ["At the charge 0 the same atoms were 0.9 eV lower as another defect, in HSE06, which isn't counted."]}}, {"transition": "(-1/-2)", "from_the_vacuum_eV": {"HSE06": -3.36, "screened hybrid": -3.37, "r²SCAN+rVV10": -3.31, "rev-vdW-DF2": -3.39, "r²SCAN+rVV10 with spin–orbit coupling": -3.31}, "above_the_valence_band_eV": {"HSE06": 2.23, "screened hybrid": 2.77, "r²SCAN+rVV10": 2.03, "rev-vdW-DF2": 1.76, "r²SCAN+rVV10 with spin–orbit coupling": 2.02}, "below_the_conduction_band_eV": {"HSE06": 0.22, "screened hybrid": 0.69, "r²SCAN+rVV10": -0.04, "rev-vdW-DF2": -0.11, "r²SCAN+rVV10 with spin–orbit coupling": -0.07}}], "agreement_of_the_methods": "HSE06, r²SCAN+rVV10 and rev-vdW-DF2 agree on the sign of the formation energy from the elements, and span 0.20 eV, or 5% of the largest. HSE06, screened hybrid, r²SCAN+rVV10 and rev-vdW-DF2 agree on its charge at mid-gap. From the vacuum, the 4 functionals' (+2/+1) levels span 0.22 eV, or 9% of HSE06's gap. From the vacuum, the 4 functionals' (+1/0) levels span 0.15 eV, or 6% of HSE06's gap. From the vacuum, the 4 functionals' (0/-1) levels span 0.21 eV, or 9% of HSE06's gap. From the vacuum, the 4 functionals' (-1/-2) levels span 0.08 eV, or 3% of HSE06's gap.", "states": [{"charge": 2, "method": "HSE06", "net_spin_μB": 0, "structure": "One C lies 0.32 Å beyond the sheet's outer plane of atoms, in a hollow, with 1 S at 1.73 Å and 2 Ge at 1.97 Å. The sheet bends by 0.8 Å across the cell.", "Bader_charges_e": ["C -0.94"], "one_electron_levels_in_the_gap_eV": {"HSE06": ["1.87: empty, 54% on Ge, 40% on S, 6% on C", "2.46: empty, 51% on Ge, 44% on S, 5% on C"], "r²SCAN+rVV10 with spin–orbit coupling": ["1.20 (×2): empty", "1.83 (×2): empty"]}, "charge_correction_eV": 2.6, "nearest_atoms": ["C 0.00 0.00 0.89", "S 0.00 1.54 0.10", "Ge 1.43 -1.14 0.15", "Ge -1.43 -1.14 0.15", "S 0.00 -2.92 0.17", "S 1.78 -0.40 -1.99", "S -1.77 -0.40 -1.99", "Ge 0.00 1.20 -2.36", "Ge -1.73 3.22 0.93", "Ge 1.73 3.22 0.93"]}, {"charge": 1, "method": "HSE06", "net_spin_μB": 1, "structure": "One C lies 0.37 Å beyond the sheet's outer plane of atoms, bridging two atoms, with 1 S at 1.72 Å and 2 Ge at 1.94 and 2.05 Å. The sheet bends by 0.6 Å across the cell.", "largest_moments_μB": ["Ge 0.31", "S 0.23", "C 0.13", "Ge 0.05"], "Bader_charges_e": ["C -0.94"], "one_electron_levels_in_the_gap_eV": {"HSE06": ["0.16: up, filled, 45% on S, 43% on Ge, 12% on C", "2.32: up, empty, 59% on Ge, 37% on S", "1.24: down, empty, 47% on Ge, 42% on S, 11% on C"], "r²SCAN+rVV10 with spin–orbit coupling": ["0.08: filled", "0.74: empty", "1.76: empty", "1.82: empty"]}, "charge_correction_eV": 0.64, "nearest_atoms": ["C 0.00 0.00 1.16", "S -0.08 1.47 0.27", "Ge 1.25 -1.25 0.37", "Ge -1.67 -1.10 0.71", "S -0.23 -2.97 0.59", "S 1.54 -0.62 -1.82", "S -1.93 -0.60 -1.62", "Ge -0.24 0.97 -2.18", "Ge 1.62 3.16 0.99", "Ge -1.92 3.07 1.06"], "next_states_found": [{"higher_by_eV": {"HSE06": 0.12}, "net_spin_μB": 1, "structure": "One C lies 0.24 Å beyond the sheet's outer plane of atoms, bridging two atoms, with 1 S at 1.71 Å and 2 Ge at 1.96 and 2.11 Å. Of the host's atoms, these have drawn apart: Ge–S from 2.41 to 3.12 Å. The sheet bends by 0.4 Å across the cell."}]}, {"charge": 0, "method": "HSE06", "net_spin_μB": 0, "structure": "One C lies 0.39 Å beyond the sheet's outer plane of atoms, bridging two atoms, with 1 S at 1.71 Å and 2 Ge at 1.90 and 2.01 Å. Of the host's atoms, these have drawn apart: Ge–S from 2.41 to 3.31 Å. The sheet bends by 0.4 Å across the cell.", "Bader_charges_e": ["C -1.04"], "one_electron_levels_in_the_gap_eV": {"HSE06": ["0.01: filled, 44% on S, 42% on Ge, 14% on C"], "r²SCAN+rVV10 with spin–orbit coupling": ["0.02 (×2): filled", "1.86 (×2): empty"]}, "nearest_atoms": ["C 0.00 0.00 1.31", "S -0.15 1.46 0.43", "Ge 1.12 -1.30 0.50", "Ge -1.74 -1.00 1.26", "S -0.36 -3.00 0.84", "S -2.08 -0.64 -1.27", "S 1.37 -0.69 -1.71", "Ge -0.46 0.88 -2.00", "Ge 1.53 3.13 1.09", "S 3.21 1.52 0.60", "Ge -2.06 3.03 1.18"]}, {"charge": -1, "method": "HSE06", "net_spin_μB": 1, "structure": "One C lies 0.41 Å beyond the sheet's outer plane of atoms, with 1 S at 1.69 Å and 2 Ge at 1.98 Å. Of the host's atoms, these have drawn apart: Ge–S from 2.41 to 3.09 Å and Ge–S from 2.41 to 3.12 Å. The sheet bends by 0.3 Å across the cell.", "largest_moments_μB": ["C 0.21", "Ge 0.19", "Ge 0.17", "S 0.10", "S 0.05"], "Bader_charges_e": ["C -1.03"], "one_electron_levels_in_the_gap_eV": {"HSE06": ["0.09: up, filled, 39% on Ge, 36% on S, 25% on C", "0.62: up, filled, 46% on Ge, 38% on S, 17% on C", "0.11: down, filled, 48% on S, 36% on Ge, 15% on C", "0.20: down, filled, 45% on Ge, 34% on S, 21% on C", "1.59: down, empty, 50% on Ge, 32% on S, 18% on C"], "r²SCAN+rVV10 with spin–orbit coupling": ["0.11 (×2): filled", "0.21: filled", "0.63: filled", "1.20: empty"]}, "charge_correction_eV": 0.65, "nearest_atoms": ["C 0.00 0.00 1.51", "S 0.00 1.38 0.52", "Ge 1.50 -1.25 1.16", "Ge -1.51 -1.24 1.18", "S -0.01 -3.11 1.15", "S -1.71 -0.88 -1.28", "S 1.70 -0.89 -1.29", "Ge -0.01 0.63 -1.90", "Ge 1.81 2.96 1.18", "Ge -1.81 2.96 1.18"], "next_states_found": [{"higher_by_eV": {"HSE06": 0.14}, "net_spin_μB": 1, "structure": "One C lies 0.21 Å beyond the sheet's outer plane of atoms, with 1 S at 1.69 Å and 2 Ge at 2.03 Å. Of the host's atoms, these have drawn apart: Ge–S from 2.41 to 3.16 Å (×2). The sheet bends by 0.2 Å across the cell."}]}, {"charge": -2, "method": "HSE06", "net_spin_μB": 0, "structure": "One C lies 0.36 Å beyond the sheet's outer plane of atoms, with 1 S at 1.68 Å and 2 Ge at 1.96 Å. Of the host's atoms, these have drawn apart: Ge–S from 2.41 to 3.30 Å (×2). The sheet bends by 0.2 Å across the cell.", "Bader_charges_e": ["C -1.16"], "one_electron_levels_in_the_gap_eV": {"HSE06": ["0.50: filled, 36% on C, 36% on Ge, 28% on S", "0.84: filled, 51% on Ge, 31% on S, 18% on C"], "r²SCAN+rVV10 with spin–orbit coupling": ["0.00 (×2): filled", "0.46 (×2): filled", "0.82 (×2): filled"]}, "charge_correction_eV": 2.59, "nearest_atoms": ["C 0.00 0.00 1.58", "S 0.00 1.38 0.62", "Ge -1.56 -1.18 1.43", "Ge 1.56 -1.18 1.42", "S 0.00 -3.15 1.29", "S 1.72 -0.89 -1.13", "S -1.72 -0.89 -1.12", "Ge 0.00 0.59 -1.78", "Ge 1.78 2.97 1.23", "Ge -1.78 2.97 1.23"], "next_states_found": [{"higher_by_eV": {"HSE06": 0.07}, "net_spin_μB": 0, "structure": "One C lies 0.23 Å beyond the sheet's outer plane of atoms, in a hollow, with 1 S at 1.71 Å and 2 Ge at 1.93 Å. Of the host's atoms, these have drawn apart: Ge–S from 2.41 to 3.16 Å (×2). The sheet bends by 0.2 Å across the cell."}]}], "lowest_neutral_shapes_of_the_search": [{"method": "r²SCAN+rVV10, roughly, in the small cell", "above_the_lowest_eV": 0.0, "net_spin_μB": 0, "structure": "One C lies 0.39 Å beyond the sheet's outer plane of atoms, bridging two atoms, with 1 S at 1.72 Å and 2 Ge at 1.91 and 2.01 Å. Of the host's atoms, these have drawn apart: Ge–S from 2.41 to 3.23 Å. The sheet bends by 0.2 Å across the cell."}, {"method": "r²SCAN+rVV10, roughly, in the small cell", "above_the_lowest_eV": 0.55, "net_spin_μB": 0, "structure": "One Ge lies 0.60 Å outwards and 0.88 Å sideways from a site of Ge, with 1 C at 1.95 Å and 1 S at 2.33 Å. From it, that site's other neighbours are 2 S at 2.80 and 2.97 Å. One C lies 0.45 Å beyond the sheet's outer plane of atoms, in a hollow, with 1 S at 1.73 Å and 2 Ge at 1.94 Å. The sheet bends by 0.2 Å across the cell."}, {"method": "r²SCAN+rVV10, roughly, in the small cell", "above_the_lowest_eV": 0.9, "net_spin_μB": 0, "structure": "One C lies 0.38 Å beyond the sheet's outer plane of atoms, in a hollow, with 2 S at 1.74 and 1.76 Å and 1 Ge at 1.97 Å. Of the host's atoms, these have drawn apart: Ge–S from 2.41 to 3.33 Å and Ge–S from 2.41 to 3.34 Å."}, {"method": "r²SCAN+rVV10, roughly, in the small cell", "above_the_lowest_eV": 1.14, "net_spin_μB": 0, "structure": "One C lies 1.23 Å from the sheet's middle plane, with 1 S at 1.67 Å and 2 Ge at 1.96 and 2.13 Å. Of the host's atoms, these have drawn apart: Ge–S from 2.41 to 3.05 Å and Ge–S from 2.41 to 3.14 Å. The sheet bends by 0.2 Å across the cell."}], "the_same_neutral_atoms_as_another_defect": {"lower_by_eV": {"HSE06": 0.89, "r²SCAN+rVV10": 0.87}, "method": "HSE06", "net_spin_μB": 0, "structure": "One S lies 0.94 Å outwards and 1.36 Å sideways from a site of S, with 1 C at 1.78 Å and 1 Ge at 2.27 Å. From it, that site's other neighbours are 3 Ge at 3.01, 3.20 and 3.28 Å. One C lies 0.29 Å inwards and 0.20 Å sideways from a site of S, with 1 S at 1.78 Å and 3 Ge at 2.01, 2.09 and 2.14 Å. Around a taken site of S, Ge–Ge has closed from 3.54 to 3.11 Å and Ge–Ge has closed from 3.91 to 3.38 Å. The sheet bends by 0.3 Å across the cell."}, "run_times": ["r²SCAN+rVV10 single point in our DFT code (48 atoms): 17 s on 4 vCPUs (AMD EPYC).", "r²SCAN+rVV10 rough relaxations of the search, up to eight in turn, in our DFT code, 17 runs (49 atoms): 147 to 2,628 s each on 4 vCPUs (AMD EPYC 9755).", "relaxations with a learned potential, and not DFT (49 atoms): 4 s on one shared H100.", "r²SCAN+rVV10 single point in our DFT code, 7 runs (100 to 101 atoms): 32 to 167 s each on 16 vCPUs (AMD EPYC, AMD EPYC 9755, Intel Xeon).", "r²SCAN+rVV10 relaxation in our DFT code, 12 runs (101 atoms): 120 to 413 s each on 16 vCPUs (AMD EPYC 9755).", "HSE06 single point in our DFT code (100 atoms): 12 s on one H200.", "HSE06 relaxation in our DFT code, 19 runs (101 atoms): 13 to 37 s each on one H100.", "r²SCAN+rVV10 search for a lower electronic state in our DFT code, 7 runs (101 atoms): 184 to 392 s each on 16 vCPUs (AMD EPYC 9755, Intel Xeon Platinum 8488C).", "HSE06 search for a lower electronic state in our DFT code, 7 runs (101 atoms): 25 to 45 s each on one H100.", "screened hybrid single point in our DFT code (100 atoms): 23 s on one H200.", "screened hybrid single point with a search for a lower electronic state in our DFT code, 5 runs (101 atoms): 37 to 82 s each on one H100.", "rev-vdW-DF2 single point in our DFT code (100 atoms): 49 s on 16 vCPUs (Intel Xeon).", "rev-vdW-DF2 relaxation with a search for a lower electronic state in our DFT code, 5 runs (101 atoms): 150 to 400 s each on 16 vCPUs (AMD EPYC 9755).", "r²SCAN+rVV10 spin–orbit single point in our DFT code (100 atoms): 9 s on one H200.", "r²SCAN+rVV10 spin–orbit single point with a search for a lower electronic state in our DFT code, 5 runs (101 atoms): 11 to 29 s each on one H100."]}